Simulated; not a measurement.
{"material": "amorphous Ti₀.₉Ta₀.₁O₂.₀₅ on GaN", "family": "amorphous insulators on GaN and silicon carbide", "design": {"channel": "GaN", "host": "Ti", "guest": "Ta", "share": 0.1, "nitrogen": 0}, "what": "one periodic stack of amorphous Ti₀.₉Ta₀.₁O₂.₀₅ and GaN(0001), with two interfaces", "formula": "Ga120Ta4Ti32H18N120O83", "method": "Quenched from the melt with the learned potential PET-MAD, and partly relaxed in r²SCAN with the channel's inner planes held. The barriers use this stack's line-up, HSE06 edges for the channel, and dielectric-dependent PBE0 edges for the vibrating glass. The channel is two mirrored halves, whose backs are capped with hydrogen and face each other across a gap.", "check_against_measurements": {"summary": "Barriers for holes were compared with 18 photoemission values from three groups, mostly of simple oxides on GaN. A change of insulator within one group's values was 0.63 eV off, against 1.03 eV for predicting no change, but among the metal oxides alone it was hardly better than predicting no change. Barriers for electrons failed the same check (1.6 eV off, no better than no change), and oxynitrides, the interface's own dipole and the other properties are unchecked.", "properties": {"barrier for holes": {"bar": "missed, with an error in a change of 0.63 eV, where 0.5 was allowed and predicting no change gives 1.03", "least_change_taken_as_resolved": "0.65 eV"}}, "failed": {"barrier for electrons": "an error in a change of 1.63 eV, against a bar of 0.50 and 1.60 for predicting no change"}}, "known_limit": "Against 12 measured cases on GaN and SiC, ten of this method's conduction edges were within about 0.8 eV, as often high as low. MgO's was about 3 eV too low, and that of an oxide of Al and Ti 1.5 eV too high. So a change in the barrier for electrons between insulators was no better than predicting none.", "caveats": ["By our own rule, a cell is partly crystallised if its cations' strongest Bragg peak is over half a perfect crystal's. Glassy ones have 0.15 to 0.4 of it, and some lie between.", "The hybrid's gaps of these glasses can miss those of real films by about 2 eV either way. Silica's is 9.9 eV against a measured 8.9 (Afanas'ev and Stesmans, 2000), and MgO's barriers on GaN are 2.3 eV for holes and 0.1 for electrons, against a measured 1.2 and 2.8 (Supardan and colleagues, 2019)."], "against_photoemission": "This very pair wasn't compared. In the check's TiO₂ on GaN, the insulator's conduction edge over the channel's valence edge is 0.53 eV above one group's measured value, and the barrier for holes is 0.34 eV above one group's measured value. This design may miss by another amount.", "quench_ps": 13.8, "partly_crystallised": false, "strongest_bragg_peak_of_the_cations": 0.431, "barriers_ev": {"electrons": 0.623, "holes": 0.879}, "r2scan_gap_at_one_k_point_ev": 2.233, "largest_force_left_ev_angstrom": 0.072, "structure_from_learned_potential": {"lattice_angstrom": [[9.567, 5.524, 0.0], [-9.567, 5.524, 0.0], [0.0, 0.0, 45.703]], "sites_fractional": [["Ga", 0.0007, 0.504, 0.6154], ["Ga", 0.1669, 0.8361, 0.6115], ["Ga", 0.9982, 0.0005, 0.6107], ["Ga", 0.165, 0.3338, 0.6151], ["Ga", 0.3297, 0.6717, 0.6157], ["Ga", 0.3338, 0.1711, 0.6136], ["Ga", 0.4993, 0.5009, 0.6143], ["Ga", 0.661, 0.8314, 0.6135], ["Ga", 0.5012, 0.0023, 0.6135], ["Ga", 0.6624, 0.3335, 0.6137], ["Ga", 0.8303, 0.6692, 0.6145], ["Ga", 0.8321, 0.1737, 0.6154], ["N", 0.1653, 0.6682, 0.5995], ["N", 0.3359, 0.0052, 0.5996], ["N", 0.1668, 0.17, 0.5991], ["N", 0.3318, 0.5042, 0.6019], ["N", 0.496, 0.8333, 0.5994], ["N", 0.4978, 0.3352, 0.5991], ["N", 0.6642, 0.6673, 0.5992], ["N", 0.829, 0.0028, 0.6012], ["N", 0.6659, 0.1693, 0.5993], ["N", 0.8316, 0.5013, 0.6013], ["N", 0.9968, 0.8309, 0.5986], ["N", 0.0004, 0.3368, 0.6006], ["Ga", 0.1667, 0.6662, 0.5571], ["Ga", 0.3344, 0.0013, 0.557], ["Ga", 0.1676, 0.1681, 0.5568], ["Ga", 0.3332, 0.5009, 0.5582], ["Ga", 0.499, 0.8329, 0.5572], ["Ga", 0.4998, 0.3336, 0.5569], ["Ga", 0.6663, 0.6665, 0.5571], ["Ga", 0.8319, 0.0006, 0.5575], ["Ga", 0.6667, 0.167, 0.5571], ["Ga", 0.8334, 0.5002, 0.5579], ["Ga", 0.9991, 0.8321, 0.5565], ["Ga", 0.0002, 0.3338, 0.5578], ["N", 0.0, 0.5, 0.5431], ["N", 0.1667, 0.8333, 0.5431], ["N", 0.0, 0.0, 0.5431], ["N", 0.1667, 0.3333, 0.5431], ["N", 0.3333, 0.6667, 0.5431], ["N", 0.3333, 0.1667, 0.5431], ["N", 0.5, 0.5, 0.5431], ["N", 0.6667, 0.8333, 0.5431], ["N", 0.5, 0.0, 0.5431], ["N", 0.6667, 0.3333, 0.5431], ["N", 0.8333, 0.6667, 0.5431], ["N", 0.8333, 0.1667, 0.5431], ["Ga", 0.0, 0.5, 0.5003], ["Ga", 0.1667, 0.8333, 0.5003], ["Ga", 0.0, 0.0, 0.5003], ["Ga", 0.1667, 0.3333, 0.5003], ["Ga", 0.3333, 0.6667, 0.5003], ["Ga", 0.3333, 0.1667, 0.5003], ["Ga", 0.5, 0.5, 0.5003], ["Ga", 0.6667, 0.8333, 0.5003], ["Ga", 0.5, 0.0, 0.5003], ["Ga", 0.6667, 0.3333, 0.5003], ["Ga", 0.8333, 0.6667, 0.5003], ["Ga", 0.8333, 0.1667, 0.5003], ["N", 0.1667, 0.6667, 0.4862], ["N", 0.3333, 1.0, 0.4862], ["N", 0.1667, 0.1667, 0.4862], ["N", 0.3333, 0.5, 0.4862], ["N", 0.5, 0.8333, 0.4862], ["N", 0.5, 0.3333, 0.4862], ["N", 0.6667, 0.6667, 0.4862], ["N", 0.8333, 1.0, 0.4862], ["N", 0.6667, 0.1667, 0.4862], ["N", 0.8333, 0.5, 0.4862], ["N", 0.0, 0.8333, 0.4862], ["N", 1.0, 0.3333, 0.4862], ["Ga", 0.1667, 0.6667, 0.4434], ["Ga", 0.3333, 1.0, 0.4434], ["Ga", 0.1667, 0.1667, 0.4434], ["Ga", 0.3333, 0.5, 0.4434], ["Ga", 0.5, 0.8333, 0.4434], ["Ga", 0.5, 0.3333, 0.4434], ["Ga", 0.6667, 0.6667, 0.4434], ["Ga", 0.8333, 1.0, 0.4434], ["Ga", 0.6667, 0.1667, 0.4434], ["Ga", 0.8333, 0.5, 0.4434], ["Ga", 0.0, 0.8333, 0.4434], ["Ga", 1.0, 0.3333, 0.4434], ["N", 0.0, 0.5, 0.4294], ["N", 0.1667, 0.8333, 0.4294], ["N", 0.0, 0.0, 0.4294], ["N", 0.1667, 0.3333, 0.4294], ["N", 0.3333, 0.6667, 0.4294], ["N", 0.3333, 0.1667, 0.4294], ["N", 0.5, 0.5, 0.4294], ["N", 0.6667, 0.8333, 0.4294], ["N", 0.5, 0.0, 0.4294], ["N", 0.6667, 0.3333, 0.4294], ["N", 0.8333, 0.6667, 0.4294], ["N", 0.8333, 0.1667, 0.4294], ["Ga", 0.0, 0.5, 0.3866], ["Ga", 0.1667, 0.8333, 0.3866], ["Ga", 0.0, 0.0, 0.3866], ["Ga", 0.1667, 0.3333, 0.3866], ["Ga", 0.3333, 0.6667, 0.3866], ["Ga", 0.3333, 0.1667, 0.3866], ["Ga", 0.5, 0.5, 0.3866], ["Ga", 0.6667, 0.8333, 0.3866], ["Ga", 0.5, 0.0, 0.3866], ["Ga", 0.6667, 0.3333, 0.3866], ["Ga", 0.8333, 0.6667, 0.3866], ["Ga", 0.8333, 0.1667, 0.3866], ["N", 0.1667, 0.6667, 0.3726], ["N", 0.3333, 1.0, 0.3726], ["N", 0.1667, 0.1667, 0.3726], ["N", 0.3333, 0.5, 0.3726], ["N", 0.5, 0.8333, 0.3726], ["N", 0.5, 0.3333, 0.3726], ["N", 0.6667, 0.6667, 0.3726], ["N", 0.8333, 1.0, 0.3726], ["N", 0.6667, 0.1667, 0.3726], ["N", 0.8333, 0.5, 0.3726], ["N", 0.0, 0.8333, 0.3726], ["N", 1.0, 0.3333, 0.3726], ["H", 0.3333, 1.0, 0.3503], ["H", 0.1667, 0.1667, 0.3503], ["H", 0.3333, 0.5, 0.3503], ["H", 0.5, 0.8333, 0.3503], ["H", 0.6667, 0.6667, 0.3503], ["H", 0.6667, 0.1667, 0.3503], ["H", 0.8333, 0.5, 0.3503], ["H", 0.0, 0.8333, 0.3503], ["H", 1.0, 0.3333, 0.3503], ["Ga", 0.9914, 0.4982, 0.9997], ["Ga", 0.162, 0.8351, 0.9997], ["Ga", 0.9963, 0.0002, 0.9984], ["Ga", 0.1583, 0.3284, 0.9985], ["Ga", 0.3294, 0.6656, 0.9982], ["Ga", 0.3286, 0.1621, 0.9999], ["Ga", 0.4956, 0.5008, 0.0029], ["Ga", 0.6634, 0.8358, 0.9989], ["Ga", 0.4972, 0.9987, 0.0028], ["Ga", 0.6608, 0.334, 0.0024], ["Ga", 0.8288, 0.6681, 0.0022], ["Ga", 0.8285, 0.17, 0.0009], ["N", 0.1618, 0.6658, 0.012], ["N", 0.3304, 0.9986, 0.0145], ["N", 0.163, 0.1642, 0.0132], ["N", 0.3242, 0.4972, 0.013], ["N", 0.4951, 0.8278, 0.0143], ["N", 0.4926, 0.3308, 0.015], ["N", 0.6612, 0.6697, 0.0147], ["N", 0.8307, 0.0026, 0.0132], ["N", 0.6626, 0.1681, 0.0155], ["N", 0.828, 0.5016, 0.015], ["N", 0.9967, 0.8357, 0.0145], ["N", 0.9962, 0.3345, 0.0141], ["Ga", 0.1663, 0.6667, 0.0558], ["Ga", 0.3328, 0.0, 0.057], ["Ga", 0.1661, 0.1662, 0.0562], ["Ga", 0.3311, 0.4995, 0.0563], ["Ga", 0.4996, 0.8316, 0.0568], ["Ga", 0.4988, 0.3324, 0.0574], ["Ga", 0.6662, 0.6678, 0.0572], ["Ga", 0.8333, 0.0001, 0.0563], ["Ga", 0.6667, 0.167, 0.0576], ["Ga", 0.8332, 0.5004, 0.0573], ["Ga", 0.0002, 0.8345, 0.0568], ["Ga", 0.9999, 0.3336, 0.0566], ["N", 0.0, 0.5, 0.0708], ["N", 0.1667, 0.8333, 0.0708], ["N", 0.0, 0.0, 0.0708], ["N", 0.1667, 0.3333, 0.0708], ["N", 0.3333, 0.6667, 0.0708], ["N", 0.3333, 0.1667, 0.0708], ["N", 0.5, 0.5, 0.0708], ["N", 0.6667, 0.8333, 0.0708], ["N", 0.5, 0.0, 0.0708], ["N", 0.6667, 0.3333, 0.0708], ["N", 0.8333, 0.6667, 0.0708], ["N", 0.8333, 0.1667, 0.0708], ["Ga", 0.0, 0.5, 0.1137], ["Ga", 0.1667, 0.8333, 0.1137], ["Ga", 0.0, 0.0, 0.1137], ["Ga", 0.1667, 0.3333, 0.1137], ["Ga", 0.3333, 0.6667, 0.1137], ["Ga", 0.3333, 0.1667, 0.1137], ["Ga", 0.5, 0.5, 0.1137], ["Ga", 0.6667, 0.8333, 0.1137], ["Ga", 0.5, 0.0, 0.1137], ["Ga", 0.6667, 0.3333, 0.1137], ["Ga", 0.8333, 0.6667, 0.1137], ["Ga", 0.8333, 0.1667, 0.1137], ["N", 0.1667, 0.6667, 0.1277], ["N", 0.3333, 1.0, 0.1277], ["N", 0.1667, 0.1667, 0.1277], ["N", 0.3333, 0.5, 0.1277], ["N", 0.5, 0.8333, 0.1277], ["N", 0.5, 0.3333, 0.1277], ["N", 0.6667, 0.6667, 0.1277], ["N", 0.8333, 1.0, 0.1277], ["N", 0.6667, 0.1667, 0.1277], ["N", 0.8333, 0.5, 0.1277], ["N", 0.0, 0.8333, 0.1277], ["N", 1.0, 0.3333, 0.1277], ["Ga", 0.1667, 0.6667, 0.1705], ["Ga", 0.3333, 1.0, 0.1705], ["Ga", 0.1667, 0.1667, 0.1705], ["Ga", 0.3333, 0.5, 0.1705], ["Ga", 0.5, 0.8333, 0.1705], ["Ga", 0.5, 0.3333, 0.1705], ["Ga", 0.6667, 0.6667, 0.1705], ["Ga", 0.8333, 1.0, 0.1705], ["Ga", 0.6667, 0.1667, 0.1705], ["Ga", 0.8333, 0.5, 0.1705], ["Ga", 0.0, 0.8333, 0.1705], ["Ga", 1.0, 0.3333, 0.1705], ["N", 0.0, 0.5, 0.1845], ["N", 0.1667, 0.8333, 0.1845], ["N", 0.0, 0.0, 0.1845], ["N", 0.1667, 0.3333, 0.1845], ["N", 0.3333, 0.6667, 0.1845], ["N", 0.3333, 0.1667, 0.1845], ["N", 0.5, 0.5, 0.1845], ["N", 0.6667, 0.8333, 0.1845], ["N", 0.5, 0.0, 0.1845], ["N", 0.6667, 0.3333, 0.1845], ["N", 0.8333, 0.6667, 0.1845], ["N", 0.8333, 0.1667, 0.1845], ["Ga", 0.0, 0.5, 0.2273], ["Ga", 0.1667, 0.8333, 0.2273], ["Ga", 0.0, 0.0, 0.2273], ["Ga", 0.1667, 0.3333, 0.2273], ["Ga", 0.3333, 0.6667, 0.2273], ["Ga", 0.3333, 0.1667, 0.2273], ["Ga", 0.5, 0.5, 0.2273], ["Ga", 0.6667, 0.8333, 0.2273], ["Ga", 0.5, 0.0, 0.2273], ["Ga", 0.6667, 0.3333, 0.2273], ["Ga", 0.8333, 0.6667, 0.2273], ["Ga", 0.8333, 0.1667, 0.2273], ["N", 0.1667, 0.6667, 0.2413], ["N", 0.3333, 1.0, 0.2413], ["N", 0.1667, 0.1667, 0.2413], ["N", 0.3333, 0.5, 0.2413], ["N", 0.5, 0.8333, 0.2413], ["N", 0.5, 0.3333, 0.2413], ["N", 0.6667, 0.6667, 0.2413], ["N", 0.8333, 1.0, 0.2413], ["N", 0.6667, 0.1667, 0.2413], ["N", 0.8333, 0.5, 0.2413], ["N", 0.0, 0.8333, 0.2413], ["N", 1.0, 0.3333, 0.2413], ["H", 0.3333, 1.0, 0.2636], ["H", 0.1667, 0.1667, 0.2636], ["H", 0.3333, 0.5, 0.2636], ["H", 0.5, 0.8333, 0.2636], ["H", 0.6667, 0.6667, 0.2636], ["H", 0.6667, 0.1667, 0.2636], ["H", 0.8333, 0.5, 0.2636], ["H", 0.0, 0.8333, 0.2636], ["H", 1.0, 0.3333, 0.2636], ["O", 0.6287, 0.0011, 0.7031], ["O", 0.7226, 0.7159, 0.9071], ["O", 0.5497, 0.7326, 0.7047], ["Ti", 0.4574, 0.0319, 0.7278], ["O", 0.9244, 0.0939, 0.8559], ["O", 0.146, 0.119, 0.9106], ["O", 0.3273, 0.1723, 0.6552], ["Ti", 0.7959, 0.3279, 0.9407], ["O", 0.2939, 0.4892, 0.704], ["Ti", 0.6746, 0.1868, 0.6773], ["O", 0.1068, 0.5796, 0.8392], ["O", 0.0366, 0.3425, 0.7881], ["Ti", 0.8529, 0.182, 0.8784], ["Ti", 0.4916, 0.3305, 0.6797], ["O", 0.9322, 0.4611, 0.9612], ["O", 0.6072, 0.1159, 0.7508], ["O", 0.8355, 0.0741, 0.9139], ["Ti", 0.861, 0.7238, 0.8832], ["O", 0.8969, 0.3322, 0.8508], ["Ti", 0.1026, 0.743, 0.8223], ["O", 0.0264, 0.534, 0.6551], ["O", 0.6295, 0.6348, 0.8016], ["O", 0.4103, 0.4038, 0.8606], ["Ta", 0.4968, 0.686, 0.7904], ["O", 0.642, 0.3311, 0.9615], ["Ti", 0.4878, 0.0521, 0.8909], ["O", 0.3331, 0.6642, 0.9571], ["O", 0.9838, 0.8386, 0.9134], ["O", 0.5375, 0.9979, 0.6533], ["O", 0.3617, 0.352, 0.9121], ["O", 0.9069, 0.654, 0.8182], ["Ti", 0.3288, 0.2332, 0.7552], ["O", 0.8041, 0.8176, 0.7078], ["Ti", 0.2137, 0.94, 0.7728], ["O", 0.9738, 0.0635, 0.7978], ["O", 0.3556, 0.3056, 0.7073], ["O", 0.3791, 0.9246, 0.7653], ["O", 0.074, 0.597, 0.7081], ["O", 0.0197, 0.9866, 0.6496], ["O", 0.3095, 0.0677, 0.7375], ["O", 0.5133, 0.4828, 0.6541], ["O", 0.1803, 0.6079, 0.8992], ["O", 0.9374, 0.6065, 0.8801], ["O", 0.6906, 0.5852, 0.86], ["Ti", 0.145, 0.4478, 0.8193], ["Ti", 0.009, 0.4983, 0.877], ["Ti", 0.9925, 0.1813, 0.7684], ["O", 0.5089, 0.0921, 0.8148], ["O", 0.6013, 0.5166, 0.703], ["O", 0.4934, 0.8828, 0.9081], ["Ti", 0.7001, 0.2201, 0.8286], ["O", 0.2, 0.1257, 0.8522], ["Ta", 0.019, 0.0209, 0.8345], ["O", 0.1622, 0.232, 0.7549], ["O", 0.817, 0.6932, 0.963], ["O", 0.5213, 0.9792, 0.9641], ["O", 0.3137, 0.129, 0.7902], ["O", 0.6137, 0.421, 0.9099], ["O", 0.6872, 0.3771, 0.8197], ["O", 0.624, 0.3007, 0.6535], ["Ti", 0.2302, 0.2793, 0.8784], ["Ti", 0.1606, 0.0082, 0.67], ["O", 0.0816, 0.2954, 0.8973], ["O", 0.1613, 0.3188, 0.655], ["Ti", 0.6738, 0.6737, 0.6777], ["O", 0.514, 0.8446, 0.8092], ["O", 0.9831, 0.9964, 0.957], ["O", 0.4957, 0.4865, 0.9627], ["O", 0.1212, 0.9307, 0.8136], ["Ta", 0.3543, 0.6914, 0.9171], ["O", 0.6702, 0.1065, 0.8649], ["Ti", 0.4902, 0.8345, 0.6761], ["O", 0.7951, 0.1767, 0.9604], ["Ti", 0.5606, 0.0026, 0.785], ["O", 0.6192, 0.7902, 0.6532], ["O", 0.1055, 0.0961, 0.7003], ["O", 0.1616, 0.8694, 0.9608], ["O", 0.4497, 0.1523, 0.865], ["O", 0.8862, 0.0378, 0.7385], ["O", 0.445, 0.6089, 0.9013], ["Ti", 0.6993, 0.9071, 0.7256], ["O", 0.312, 0.9822, 0.9095], ["O", 0.7461, 0.1422, 0.8004], ["O", 0.3274, 0.5591, 0.8085], ["O", 0.0242, 0.3099, 0.7069], ["O", 0.3372, 0.1651, 0.9584], ["Ti", 0.0316, 0.1726, 0.9295], ["O", 0.1876, 0.8624, 0.6514], ["Ti", 0.3355, 0.0611, 0.833], ["Ti", 0.9887, 0.9345, 0.7213], ["O", 0.3497, 0.8538, 0.7024], ["O", 0.6887, 0.8655, 0.9573], ["O", 0.8817, 0.3523, 0.9046], ["O", 0.1653, 0.3461, 0.8459], ["O", 0.5109, 0.1772, 0.6992], ["Ti", 0.5333, 0.5071, 0.8872], ["O", 0.3275, 0.7121, 0.6563], ["O", 0.8241, 0.2141, 0.6545], ["O", 0.8023, 0.6779, 0.6542], ["O", 0.7906, 0.3357, 0.7006], ["O", 0.1536, 0.75, 0.7868], ["Ti", 0.1753, 0.3037, 0.693], ["O", 0.0477, 0.9031, 0.7551], ["O", 0.6149, 0.1504, 0.9188], ["O", 0.4594, 0.4075, 0.7566], ["O", 0.424, 0.6202, 0.7535], ["O", 0.623, 0.8719, 0.7612], ["O", 0.2758, 0.8875, 0.8443], ["Ta", 0.4807, 0.3412, 0.941], ["Ti", 0.9701, 0.4249, 0.6896], ["Ti", 0.171, 0.9732, 0.9302], ["O", 0.1124, 0.2877, 0.9597], ["Ti", 0.6467, 0.0033, 0.9384], ["O", 0.9161, 0.8504, 0.8539], ["Ti", 0.7232, 0.5554, 0.8215], ["Ti", 0.8283, 0.8204, 0.9395], ["O", 0.0888, 0.857, 0.6989], ["Ti", 0.1749, 0.7442, 0.6847], ["Ti", 0.445, 0.521, 0.7238]]}, "structure_after_r2scan": {"lattice_angstrom": [[9.567, 5.524, 0.0], [-9.567, 5.524, 0.0], [0.0, 0.0, 45.703]], "sites_fractional": [["Ga", 0.0029, 0.4989, 0.6146], ["Ga", 0.1702, 0.8344, 0.612], ["Ga", 0.0033, 0.999, 0.6111], ["Ga", 0.1693, 0.3325, 0.615], ["Ga", 0.3337, 0.6714, 0.6165], ["Ga", 0.3378, 0.1698, 0.614], ["Ga", 0.5033, 0.5004, 0.6139], ["Ga", 0.6649, 0.8298, 0.6124], ["Ga", 0.5054, 0.0008, 0.614], ["Ga", 0.6664, 0.3312, 0.6139], ["Ga", 0.8349, 0.668, 0.6141], ["Ga", 0.8358, 0.169, 0.6139], ["N", 0.1685, 0.6664, 0.6001], ["N", 0.3394, 0.0036, 0.6], ["N", 0.1712, 0.1688, 0.5993], ["N", 0.3357, 0.5042, 0.602], ["N", 0.499, 0.8321, 0.5995], ["N", 0.5017, 0.3339, 0.5995], ["N", 0.6684, 0.6658, 0.5988], ["N", 0.8339, 0.9996, 0.6006], ["N", 0.6692, 0.1673, 0.5992], ["N", 0.8349, 0.4993, 0.6012], ["N", 0.0015, 0.8301, 0.5987], ["N", 0.0042, 0.3333, 0.6001], ["Ga", 0.1673, 0.6663, 0.5574], ["Ga", 0.3349, 0.0012, 0.5573], ["Ga", 0.1681, 0.1679, 0.557], ["Ga", 0.3337, 0.5012, 0.5583], ["Ga", 0.499, 0.8328, 0.5572], ["Ga", 0.5002, 0.3333, 0.5571], ["Ga", 0.6669, 0.6662, 0.5568], ["Ga", 0.833, 0.0002, 0.5573], ["Ga", 0.6667, 0.1667, 0.557], ["Ga", 0.8336, 0.5, 0.5579], ["Ga", 0.9998, 0.8321, 0.5566], ["Ga", 0.0009, 0.3334, 0.5575], ["N", 0.0, 0.5, 0.5431], ["N", 0.1667, 0.8333, 0.5431], ["N", 0.0, 0.0, 0.5431], ["N", 0.1667, 0.3333, 0.5431], ["N", 0.3333, 0.6667, 0.5431], ["N", 0.3333, 0.1667, 0.5431], ["N", 0.5, 0.5, 0.5431], ["N", 0.6667, 0.8333, 0.5431], ["N", 0.5, 0.0, 0.5431], ["N", 0.6667, 0.3333, 0.5431], ["N", 0.8333, 0.6667, 0.5431], ["N", 0.8333, 0.1667, 0.5431], ["Ga", 0.0, 0.5, 0.5003], ["Ga", 0.1667, 0.8333, 0.5003], ["Ga", 0.0, 0.0, 0.5003], ["Ga", 0.1667, 0.3333, 0.5003], ["Ga", 0.3333, 0.6667, 0.5003], ["Ga", 0.3333, 0.1667, 0.5003], ["Ga", 0.5, 0.5, 0.5003], ["Ga", 0.6667, 0.8333, 0.5003], ["Ga", 0.5, 0.0, 0.5003], ["Ga", 0.6667, 0.3333, 0.5003], ["Ga", 0.8333, 0.6667, 0.5003], ["Ga", 0.8333, 0.1667, 0.5003], ["N", 0.1667, 0.6667, 0.4862], ["N", 0.3333, 1.0, 0.4862], ["N", 0.1667, 0.1667, 0.4862], ["N", 0.3333, 0.5, 0.4862], ["N", 0.5, 0.8333, 0.4862], ["N", 0.5, 0.3333, 0.4862], ["N", 0.6667, 0.6667, 0.4862], ["N", 0.8333, 1.0, 0.4862], ["N", 0.6667, 0.1667, 0.4862], ["N", 0.8333, 0.5, 0.4862], ["N", 0.0, 0.8333, 0.4862], ["N", 1.0, 0.3333, 0.4862], ["Ga", 0.1667, 0.6667, 0.4434], ["Ga", 0.3333, 1.0, 0.4434], ["Ga", 0.1667, 0.1667, 0.4434], ["Ga", 0.3333, 0.5, 0.4434], ["Ga", 0.5, 0.8333, 0.4434], ["Ga", 0.5, 0.3333, 0.4434], ["Ga", 0.6667, 0.6667, 0.4434], ["Ga", 0.8333, 1.0, 0.4434], ["Ga", 0.6667, 0.1667, 0.4434], ["Ga", 0.8333, 0.5, 0.4434], ["Ga", 0.0, 0.8333, 0.4434], ["Ga", 1.0, 0.3333, 0.4434], ["N", 0.0, 0.5, 0.4294], ["N", 0.1667, 0.8333, 0.4294], ["N", 0.0, 0.0, 0.4294], ["N", 0.1667, 0.3333, 0.4294], ["N", 0.3333, 0.6667, 0.4294], ["N", 0.3333, 0.1667, 0.4294], ["N", 0.5, 0.5, 0.4294], ["N", 0.6667, 0.8333, 0.4294], ["N", 0.5, 0.0, 0.4294], ["N", 0.6667, 0.3333, 0.4294], ["N", 0.8333, 0.6667, 0.4294], ["N", 0.8333, 0.1667, 0.4294], ["Ga", 0.0, 0.5, 0.3866], ["Ga", 0.1667, 0.8333, 0.3866], ["Ga", 0.0, 0.0, 0.3866], ["Ga", 0.1667, 0.3333, 0.3866], ["Ga", 0.3333, 0.6667, 0.3866], ["Ga", 0.3333, 0.1667, 0.3866], ["Ga", 0.5, 0.5, 0.3866], ["Ga", 0.6667, 0.8333, 0.3866], ["Ga", 0.5, 0.0, 0.3866], ["Ga", 0.6667, 0.3333, 0.3866], ["Ga", 0.8333, 0.6667, 0.3866], ["Ga", 0.8333, 0.1667, 0.3866], ["N", 0.1667, 0.6667, 0.3726], ["N", 0.3333, 1.0, 0.3726], ["N", 0.1667, 0.1667, 0.3726], ["N", 0.3333, 0.5, 0.3726], ["N", 0.5, 0.8333, 0.3726], ["N", 0.5, 0.3333, 0.3726], ["N", 0.6667, 0.6667, 0.3726], ["N", 0.8333, 1.0, 0.3726], ["N", 0.6667, 0.1667, 0.3726], ["N", 0.8333, 0.5, 0.3726], ["N", 0.0, 0.8333, 0.3726], ["N", 1.0, 0.3333, 0.3726], ["H", 0.3333, 1.0, 0.3503], ["H", 0.1667, 0.1667, 0.3503], ["H", 0.3333, 0.5, 0.3503], ["H", 0.5, 0.8333, 0.3503], ["H", 0.6667, 0.6667, 0.3503], ["H", 0.6667, 0.1667, 0.3503], ["H", 0.8333, 0.5, 0.3503], ["H", 0.0, 0.8333, 0.3503], ["H", 1.0, 0.3333, 0.3503], ["Ga", 0.9942, 0.4986, 0.9996], ["Ga", 0.1652, 0.8353, 0.9995], ["Ga", 1.0, 0.0012, 0.9984], ["Ga", 0.1615, 0.3293, 0.9986], ["Ga", 0.3331, 0.6659, 0.9982], ["Ga", 0.3315, 0.1628, 0.9997], ["Ga", 0.4979, 0.5006, 0.0025], ["Ga", 0.6668, 0.8361, 0.9985], ["Ga", 0.5004, 0.9987, 0.0024], ["Ga", 0.6638, 0.3336, 0.0025], ["Ga", 0.8318, 0.6687, 0.0018], ["Ga", 0.8313, 0.1702, 0.0009], ["N", 0.165, 0.666, 0.012], ["N", 0.3338, 0.9994, 0.0143], ["N", 0.1662, 0.165, 0.0133], ["N", 0.3275, 0.4976, 0.0131], ["N", 0.4987, 0.8285, 0.0142], ["N", 0.4954, 0.3311, 0.0149], ["N", 0.6641, 0.6699, 0.0143], ["N", 0.8336, 0.0029, 0.0132], ["N", 0.6653, 0.168, 0.0155], ["N", 0.8305, 0.502, 0.0149], ["N", 0.9998, 0.8362, 0.0143], ["N", 0.9989, 0.3349, 0.014], ["Ga", 0.1667, 0.6667, 0.0558], ["Ga", 0.3333, 0.0002, 0.0569], ["Ga", 0.1665, 0.1663, 0.0562], ["Ga", 0.3316, 0.4996, 0.0563], ["Ga", 0.5001, 0.8318, 0.0567], ["Ga", 0.4989, 0.3324, 0.0573], ["Ga", 0.6666, 0.6679, 0.057], ["Ga", 0.8336, 0.0002, 0.0562], ["Ga", 0.6668, 0.1668, 0.0576], ["Ga", 0.8334, 0.5006, 0.0572], ["Ga", 0.0005, 0.8345, 0.0567], ["Ga", 0.0001, 0.3337, 0.0566], ["N", 0.0, 0.5, 0.0708], ["N", 0.1667, 0.8333, 0.0708], ["N", 0.0, 0.0, 0.0708], ["N", 0.1667, 0.3333, 0.0708], ["N", 0.3333, 0.6667, 0.0708], ["N", 0.3333, 0.1667, 0.0708], ["N", 0.5, 0.5, 0.0708], ["N", 0.6667, 0.8333, 0.0708], ["N", 0.5, 0.0, 0.0708], ["N", 0.6667, 0.3333, 0.0708], ["N", 0.8333, 0.6667, 0.0708], ["N", 0.8333, 0.1667, 0.0708], ["Ga", 0.0, 0.5, 0.1137], ["Ga", 0.1667, 0.8333, 0.1137], ["Ga", 0.0, 0.0, 0.1137], ["Ga", 0.1667, 0.3333, 0.1137], ["Ga", 0.3333, 0.6667, 0.1137], ["Ga", 0.3333, 0.1667, 0.1137], ["Ga", 0.5, 0.5, 0.1137], ["Ga", 0.6667, 0.8333, 0.1137], ["Ga", 0.5, 0.0, 0.1137], ["Ga", 0.6667, 0.3333, 0.1137], ["Ga", 0.8333, 0.6667, 0.1137], ["Ga", 0.8333, 0.1667, 0.1137], ["N", 0.1667, 0.6667, 0.1277], ["N", 0.3333, 1.0, 0.1277], ["N", 0.1667, 0.1667, 0.1277], ["N", 0.3333, 0.5, 0.1277], ["N", 0.5, 0.8333, 0.1277], ["N", 0.5, 0.3333, 0.1277], ["N", 0.6667, 0.6667, 0.1277], ["N", 0.8333, 1.0, 0.1277], ["N", 0.6667, 0.1667, 0.1277], ["N", 0.8333, 0.5, 0.1277], ["N", 0.0, 0.8333, 0.1277], ["N", 1.0, 0.3333, 0.1277], ["Ga", 0.1667, 0.6667, 0.1705], ["Ga", 0.3333, 1.0, 0.1705], ["Ga", 0.1667, 0.1667, 0.1705], ["Ga", 0.3333, 0.5, 0.1705], ["Ga", 0.5, 0.8333, 0.1705], ["Ga", 0.5, 0.3333, 0.1705], ["Ga", 0.6667, 0.6667, 0.1705], ["Ga", 0.8333, 1.0, 0.1705], ["Ga", 0.6667, 0.1667, 0.1705], ["Ga", 0.8333, 0.5, 0.1705], ["Ga", 0.0, 0.8333, 0.1705], ["Ga", 1.0, 0.3333, 0.1705], ["N", 0.0, 0.5, 0.1845], ["N", 0.1667, 0.8333, 0.1845], ["N", 0.0, 0.0, 0.1845], ["N", 0.1667, 0.3333, 0.1845], ["N", 0.3333, 0.6667, 0.1845], ["N", 0.3333, 0.1667, 0.1845], ["N", 0.5, 0.5, 0.1845], ["N", 0.6667, 0.8333, 0.1845], ["N", 0.5, 0.0, 0.1845], ["N", 0.6667, 0.3333, 0.1845], ["N", 0.8333, 0.6667, 0.1845], ["N", 0.8333, 0.1667, 0.1845], ["Ga", 0.0, 0.5, 0.2273], ["Ga", 0.1667, 0.8333, 0.2273], ["Ga", 0.0, 0.0, 0.2273], ["Ga", 0.1667, 0.3333, 0.2273], ["Ga", 0.3333, 0.6667, 0.2273], ["Ga", 0.3333, 0.1667, 0.2273], ["Ga", 0.5, 0.5, 0.2273], ["Ga", 0.6667, 0.8333, 0.2273], ["Ga", 0.5, 0.0, 0.2273], ["Ga", 0.6667, 0.3333, 0.2273], ["Ga", 0.8333, 0.6667, 0.2273], ["Ga", 0.8333, 0.1667, 0.2273], ["N", 0.1667, 0.6667, 0.2413], ["N", 0.3333, 1.0, 0.2413], ["N", 0.1667, 0.1667, 0.2413], ["N", 0.3333, 0.5, 0.2413], ["N", 0.5, 0.8333, 0.2413], ["N", 0.5, 0.3333, 0.2413], ["N", 0.6667, 0.6667, 0.2413], ["N", 0.8333, 1.0, 0.2413], ["N", 0.6667, 0.1667, 0.2413], ["N", 0.8333, 0.5, 0.2413], ["N", 0.0, 0.8333, 0.2413], ["N", 1.0, 0.3333, 0.2413], ["H", 0.3333, 1.0, 0.2636], ["H", 0.1667, 0.1667, 0.2636], ["H", 0.3333, 0.5, 0.2636], ["H", 0.5, 0.8333, 0.2636], ["H", 0.6667, 0.6667, 0.2636], ["H", 0.6667, 0.1667, 0.2636], ["H", 0.8333, 0.5, 0.2636], ["H", 0.0, 0.8333, 0.2636], ["H", 1.0, 0.3333, 0.2636], ["O", 0.6544, 0.998, 0.7018], ["O", 0.744, 0.7234, 0.9064], ["O", 0.5768, 0.7291, 0.704], ["Ti", 0.4785, 0.0271, 0.7298], ["O", 0.9472, 0.0908, 0.8571], ["O", 0.1588, 0.1202, 0.9104], ["O", 0.3417, 0.1696, 0.6557], ["Ti", 0.8068, 0.3311, 0.9403], ["O", 0.3213, 0.4903, 0.7034], ["Ti", 0.695, 0.1804, 0.677], ["O", 0.1304, 0.5759, 0.8403], ["O", 0.062, 0.3473, 0.7884], ["Ti", 0.8721, 0.1794, 0.8784], ["Ti", 0.5114, 0.3192, 0.6822], ["O", 0.9412, 0.4654, 0.9608], ["O", 0.6355, 0.1087, 0.7508], ["O", 0.8528, 0.0765, 0.9149], ["Ti", 0.884, 0.7254, 0.8838], ["O", 0.914, 0.3292, 0.8516], ["Ti", 0.1304, 0.7429, 0.8245], ["O", 0.027, 0.5063, 0.6541], ["O", 0.6589, 0.6354, 0.8018], ["O", 0.4295, 0.4058, 0.8604], ["Ta", 0.5272, 0.6865, 0.7902], ["O", 0.6486, 0.3277, 0.9618], ["Ti", 0.5041, 0.0514, 0.8905], ["O", 0.3494, 0.6665, 0.9576], ["O", 0.0029, 0.8432, 0.9138], ["O", 0.5447, 0.9952, 0.6535], ["O", 0.3765, 0.3495, 0.9114], ["O", 0.9346, 0.6508, 0.8192], ["Ti", 0.3533, 0.2328, 0.7565], ["O", 0.8337, 0.8234, 0.7111], ["Ti", 0.2353, 0.9382, 0.7745], ["O", 0.0015, 0.0655, 0.7987], ["O", 0.3735, 0.3017, 0.7085], ["O", 0.4052, 0.9244, 0.7661], ["O", 0.0989, 0.6066, 0.7075], ["O", 0.0337, 0.9877, 0.6498], ["O", 0.3332, 0.0669, 0.7391], ["O", 0.529, 0.4917, 0.6537], ["O", 0.2022, 0.6069, 0.8994], ["O", 0.9642, 0.6097, 0.8808], ["O", 0.7148, 0.5816, 0.8607], ["Ti", 0.1741, 0.453, 0.8188], ["Ti", 0.0303, 0.4957, 0.8781], ["Ti", 0.0183, 0.184, 0.7694], ["O", 0.5329, 0.0892, 0.8152], ["O", 0.6197, 0.5057, 0.7022], ["O", 0.5106, 0.8834, 0.9085], ["Ti", 0.7222, 0.2191, 0.8293], ["O", 0.224, 0.1272, 0.8527], ["Ta", 0.0428, 0.0203, 0.8353], ["O", 0.1874, 0.2338, 0.7555], ["O", 0.8276, 0.6953, 0.9624], ["O", 0.5338, 0.9828, 0.964], ["O", 0.3373, 0.1284, 0.7918], ["O", 0.631, 0.4243, 0.9109], ["O", 0.7092, 0.3757, 0.8197], ["O", 0.6382, 0.2973, 0.6538], ["Ti", 0.2485, 0.281, 0.8778], ["Ti", 0.1748, 0.0102, 0.6702], ["O", 0.0977, 0.2989, 0.8967], ["O", 0.1812, 0.3184, 0.6547], ["Ti", 0.669, 0.653, 0.6742], ["O", 0.5412, 0.8435, 0.8096], ["O", 0.9969, 0.0006, 0.9571], ["O", 0.5021, 0.4845, 0.9625], ["O", 0.1475, 0.929, 0.8153], ["Ta", 0.3747, 0.6914, 0.9176], ["O", 0.6901, 0.1017, 0.865], ["Ti", 0.5132, 0.8364, 0.676], ["O", 0.805, 0.1807, 0.9604], ["Ti", 0.588, 0.0011, 0.7861], ["O", 0.629, 0.7896, 0.6521], ["O", 0.1232, 0.0983, 0.7007], ["O", 0.1753, 0.8692, 0.9606], ["O", 0.4773, 0.1596, 0.8648], ["O", 0.911, 0.0451, 0.7399], ["O", 0.4674, 0.6099, 0.9022], ["Ti", 0.7281, 0.9073, 0.7259], ["O", 0.3299, 0.9894, 0.9095], ["O", 0.7706, 0.1416, 0.8014], ["O", 0.3571, 0.5607, 0.809], ["O", 0.0489, 0.3157, 0.7066], ["O", 0.3432, 0.1644, 0.9582], ["Ti", 0.0482, 0.1777, 0.9293], ["O", 0.1961, 0.8587, 0.652], ["Ti", 0.3601, 0.0624, 0.8335], ["Ti", 0.0137, 0.9375, 0.723], ["O", 0.3778, 0.859, 0.7041], ["O", 0.7008, 0.8677, 0.9572], ["O", 0.8979, 0.3523, 0.9051], ["O", 0.1842, 0.3425, 0.8449], ["O", 0.5305, 0.1776, 0.7006], ["Ti", 0.554, 0.5085, 0.8869], ["O", 0.34, 0.7148, 0.6575], ["O", 0.8289, 0.1914, 0.6535], ["O", 0.8165, 0.6806, 0.6539], ["O", 0.81, 0.3314, 0.6998], ["O", 0.1837, 0.7505, 0.7891], ["Ti", 0.1964, 0.3048, 0.6928], ["O", 0.0725, 0.9032, 0.7576], ["O", 0.6305, 0.1519, 0.9181], ["O", 0.4886, 0.4046, 0.7569], ["O", 0.4481, 0.6157, 0.7538], ["O", 0.6488, 0.8655, 0.7614], ["O", 0.305, 0.8912, 0.8466], ["Ta", 0.4915, 0.3408, 0.9412], ["Ti", 0.9923, 0.4314, 0.6906], ["Ti", 0.19, 0.9794, 0.9307], ["O", 0.1261, 0.2943, 0.9595], ["Ti", 0.6607, 0.0061, 0.9388], ["O", 0.9367, 0.8463, 0.8536], ["Ti", 0.7508, 0.5549, 0.8221], ["Ti", 0.8443, 0.8257, 0.9392], ["O", 0.1177, 0.8665, 0.7008], ["Ti", 0.2048, 0.7578, 0.686], ["Ti", 0.4681, 0.5164, 0.7241]]}, "definitions": "The barrier for holes is the channel's valence edge less the insulator's, and that for electrons is the insulator's conduction edge less the channel's. By our own rule, the glass's valence edge passes over one filled level for every 20 anions, which in oxides usually puts it 0.2 to 0.7 eV under the highest, and with nitrogen can put it further. Its conduction edge passes over up to as many empty levels that are spread over fewer than ten atoms.", "run_times": ["r²SCAN and HSE06 on the channel's crystal (4 atoms): 11 s on 16 vCPUs (Intel Xeon).", "melt, quench and vibrations of the glass with PET-MAD, 6 runs (107 atoms): 2,342 to 2,543 s each on 4 vCPUs (AMD EPYC).", "r²SCAN relaxation of the glass in the DFT code, 6 runs (107 atoms): 296 to 766 s each on 16 vCPUs (AMD EPYC).", "levels of the glass in the DFT code, once with HSE06 and twice with dielectric-dependent PBE0, 6 runs (107 atoms): 340 to 568 s each on 16 vCPUs (AMD EPYC, Intel Xeon).", "melt and quench of the insulator on the channel with PET-MAD, 10 runs (287 atoms): 1,378 to 2,282 s each on 16 vCPUs (AMD EPYC).", "r²SCAN relaxation of the stack in the DFT code, 10 runs (377 atoms): 368 to 902 s each on 16 vCPUs (AMD EPYC, Intel Xeon)."]}